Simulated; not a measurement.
{"formula": "Rb2ErPuTe4", "space_group": "P2/m", "property": "effective masses", "method": {"name": "r²SCAN+rVV10 without spin–orbit coupling or phonons, as the bare bands' conductivity masses, averaged over each edge's carriers at 300 K", "program": "Our DFT code and BoltzTraP2 26.3.1 (and our DFT code for the ground state's spin–orbit coupling)", "known_error": "We have no test on magnets or on bands as narrow as its electrons', whose masses depend strongly on the functional, and whose real carriers often hop as small polarons."}, "notes": ["A carrier's mass is the harmonic mean over directions.", "The distance to the next band is the least at one k-point, among the states within 0.1 eV of the edge.", "Real 4f levels, which are left out, can lie within the gap, and then take the place of a band edge.", "The moments are held in their order, which a real crystal may have lost at 300 K. Another order, even of nearly the same energy, can halve or double a heavy mass.", "Values are capped at 50 mₑ. A heavier mass is only rough, and the interpolation's noise can make it far too light.", "In reality an actinide's 5f bands are much changed by spin–orbit coupling and by correlation, which are left out, so the figures for any edge that is made of them are only a rough guide.", "The remaining notes are on the crystal's structure and ground state.", "Er is calculated as trivalent, with its 4f electrons held in the core, so their moment and levels are left out. Its PAW file is pslibrary's, regenerated with an added f projector that was set by agreement with VASP.", "A partly filled 5f shell has several states in r²SCAN, and a calculation can end in one that is up to 0.1 eV per atom above the lowest, with another gap and another ranking of the magnetic orders.", "With moments on an open 5f shell, the gap in r²SCAN+rVV10 was typically one to two thirds of HSE06's in our tests, both without spin–orbit coupling, which may narrow them.", "r²SCAN+rVV10 can choose the wrong magnetic order, or give one to a crystal that really has none."], "caution": "Some of these results are doubtful; see the notes after them.", "structure": {"cell": {"a": 7.881, "b": 4.511, "c": 8.791, "beta": 107.22}, "sites": [["Rb", "1a", 0, 0, 0], ["Rb", "1e", 0.5, 0.5, 0], ["Er", "1f", 0, 0.5, 0.5], ["Pu", "1g", 0.5, 0, 0.5], ["Te", "2m", 0.2262, 0, 0.7005], ["Te", "2n", 0.2577, 0.5, 0.2971]], "relaxed_in": "r²SCAN+rVV10", "starting_structure": "a calculated one from the Alexandria database"}, "values": {"electron_mass_mₑ": 12, "electron_masses_by_direction_mₑ": {"along b": 4.9, "along a": 27, "normal to the ab plane": "over 50"}, "electron_density_of_states_mass_mₑ": 11, "effective_density_of_conduction_states_at_300_K_per_cm3": 8.6e+20, "distance_to_the_next_conduction_band_of_its_spin_eV": 0.0, "hole_mass_mₑ": 1.2, "hole_masses_by_direction_mₑ": {"at 3° from a": 0.51, "along b": 2.1, "at 3° from the normal to the ab plane": 6.3}, "hole_density_of_states_mass_mₑ": 1.2, "effective_density_of_valence_states_at_300_K_per_cm3": 3.4e+19, "distance_to_the_next_valence_band_of_its_spin_eV": 0.09}, "ground_state": {"method": "r²SCAN+rVV10", "program": "Our DFT code, and our DFT code for spin–orbit coupling", "energy_above_hull_meV_per_atom": 1, "magnetic_order_without_4f_moments": "antiferromagnetic"}, "notes_on_the_results": {"notes": ["Electrons: 4.93 mₑ along b, 26.6 along a and 55 normal to the ab plane, with a harmonic mean of 11.6. Their density-of-states mass, with all bands and valleys, is 10.5 mₑ. At the edge's own wavevector, the next band of its spin lies 0.09 eV higher. Among the states within 0.1 eV of the edge, that vertical distance falls to zero.", "The gap of these bands, 0.80 eV, is well under HSE06's, 1.96, so their edges may be other states than the real ones, or have other shapes.", "The magnetic cell is twice as large as the crystal's primitive cell. That folds the bands, so the next band can be the same one, brought from another wavevector.", "The remaining notes are on the crystal's structure and ground state.", "The ground state's moments on plutonium are the spins alone, without the orbital moments that spin–orbit coupling brings. The real moments on plutonium, and their order, may be quite different, or they may vanish.", "The earlier builds can't add it with PAW files that hold 4f electrons in the core. The runs started from the ground state's moments, but not from its filling of the f orbitals, and may have ended in another. The two runs' gaps are 0.76 eV with the coupling and 0.80 eV without it, and the gap that is given adds that change to the ground state's own. The run with the coupling was started afresh, and also from the state without it. They ended up to 0.2 meV per atom apart, and the lowest is given, though there may be lower states. The spins' common axis was held where it started, and another may be lower in energy."]}, "run_times": {"this_property": ["Our DFT code, r²SCAN+rVV10 single point with band energies, 6 runs (16 atoms, 64 k-points, spin-polarised): from 1.8 min (bands at 72 k-points) to 5.3 min (bands at 112 k-points) on 16 vCPUs, summing to 18 min.", "BoltzTraP2, band interpolation and Boltzmann transport (16 atoms, 12 bands, 396 irreducible k-points): 21 s on 4 vCPUs (AMD EPYC).", "Together these used 4.9 vCPU-hours."]}}